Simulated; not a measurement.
{"formula": "AgPS", "space_group": "Pnma", "property": "Seebeck coefficient against doping and temperature", "of": {"carriers": "holes"}, "method": {"name": "Boltzmann equation at a constant relaxation time, on HSE06's bands with spin–orbit coupling, as our own script fitted them to its levels and r²SCAN's", "program": "The DFT code and BoltzTraP2 26.3.1", "known_error": "In our tests on 16 doped crystals with gaps under 1 eV in r²SCAN, it missed 66 measured coefficients by 20 μV/K in the median, and nine in ten by under 70. Our checks add no k-points between the lines that a note describes, so a value can occasionally be off by several times what they show, above all where many bands cross near an edge, as in a supercell."}, "notes": ["Each mass is that of one parabolic band with as many holes and the same conductivity or Seebeck coefficient. Those are of the holes alone, and count the undoped crystal's own among them.", "The values without an axis are for grains of all orientations side by side.", "While one sign of carrier conducts, the coefficient depends on how the relaxation time changes with energy, and not on its length. The second set of values has scattering in proportion to the density of states, which in doped crystals missed measurements by more, nearly always falling short, and sometimes had the wrong sign.", "The highest power factor is sought among the dopings of 10¹⁷ to 10²¹ per cm³ that give the coefficient the carriers' own sign, and leave the Fermi level within 0.5 eV of the gap.", "Doping only moves the Fermi level in the static crystal's bands, which is crude at 10²¹ per cm³. Phonon drag and polarons are left out, and whether the crystal can be so doped or so heated isn't calculated.", "The remaining notes are on the crystal's structure and ground state.", "r²SCAN puts Cu's and Ag's filled d levels too high, so such a compound's gap is typically 0.6 to 1.1 eV too narrow, and can close."], "caution": "Some of these results are doubtful; see the notes after them.", "structure": {"cell": {"a": 11.992, "b": 3.541, "c": 5.878}, "sites": [["Ag", "4c", 0.1468, 0.25, 0.0913], ["P", "4c", 0.0013, 0.25, 0.3739], ["S", "4c", 0.3428, 0.25, 0.2666]], "relaxed_in": "r²SCAN", "starting_structure": "a calculated one from the Alexandria database"}, "values": {"net_doping_per_cm3": [1e+18, 1e+19, 1e+20, 1e+21], "seebeck_coefficient_microvolt_per_K": {"300 K": [421, 230, 83, 27], "600 K": [518, 323, 147, 52], "900 K": [334, 378, 197, 75]}, "seebeck_coefficient_with_scattering_by_density_of_states_microvolt_per_K": {"300 K": [370, 180, 47, -3], "600 K": [459, 264, 94, -2], "900 K": [425, 314, 132, 5]}, "seebeck_coefficient_by_axis_microvolt_per_K": {"a": {"300 K": [428, 236, 88, 17], "600 K": [526, 331, 153, 41], "900 K": [551, 387, 200, 72]}, "b": {"300 K": [420, 229, 82, 30], "600 K": [517, 322, 147, 56], "900 K": [283, 377, 198, 77]}, "c": {"300 K": [422, 230, 81, 19], "600 K": [516, 320, 143, 39], "900 K": [478, 375, 190, 71]}}, "conductivity_over_relaxation_time_1e18_per_ohm_m_s": {"300 K": [0.068, 0.66, 5.8, 37], "600 K": [0.06, 0.6, 5.5, 37], "900 K": [0.078, 0.54, 5.0, 35]}, "conductivity_over_relaxation_time_by_axis_1e18_per_ohm_m_s": {"a": {"300 K": [0.022, 0.22, 2.1, 14], "600 K": [0.021, 0.21, 2.0, 13], "900 K": [0.024, 0.2, 1.9, 12]}, "b": {"300 K": [0.15, 1.5, 13, 86], "600 K": [0.13, 1.3, 12, 84], "900 K": [0.18, 1.2, 11, 80]}, "c": {"300 K": [0.028, 0.27, 2.4, 13], "600 K": [0.025, 0.24, 2.2, 12], "900 K": [0.028, 0.21, 2.0, 12]}}, "undoped_seebeck_coefficient_microvolt_per_K": {"600 K": -88, "900 K": -102}, "undoped_seebeck_coefficient_with_scattering_by_density_of_states_microvolt_per_K": {"600 K": 476, "900 K": 244}, "undoped_seebeck_coefficient_by_axis_microvolt_per_K": {"a": {"600 K": 733, "900 K": 552}, "b": {"600 K": -196, "900 K": -186}, "c": {"600 K": 345, "900 K": 274}}, "undoped_conductivity_over_relaxation_time_1e18_per_ohm_m_s": {"600 K": 0.002, "900 K": 0.058}, "undoped_conductivity_over_relaxation_time_by_axis_1e18_per_ohm_m_s": {"a": {"600 K": 0.00037, "900 K": 0.011}, "b": {"600 K": 0.005, "900 K": 0.15}, "c": {"600 K": 0.00055, "900 K": 0.015}}, "undoped_carriers_of_each_sign_per_cm3": {"600 K": 1.6e+16, "900 K": 5e+17}, "fermi_level_below_the_valence_band_top_eV": {"300 K": [-0.06, 0.0, 0.12, 0.44], "600 K": [-0.18, -0.06, 0.1, 0.43], "900 K": [-0.31, -0.15, 0.06, 0.41]}, "conductivity_mass_in_electron_masses": {"300 K": [0.42, 0.43, 0.48, 0.75], "600 K": [0.47, 0.47, 0.51, 0.77], "900 K": [0.52, 0.53, 0.56, 0.81]}, "seebeck_mass_in_electron_masses": {"300 K": [0.57, 0.57, 0.62, 0.91], "600 K": [0.61, 0.61, 0.64, 0.88], "900 K": [0.65, 0.65, 0.67, 0.87]}, "highest_power_factor_over_relaxation_time_1e10_W_per_m_K2_s": {"300 K": 4.3, "600 K": 12, "900 K": 22}, "doping_at_that_power_factor_per_cm3": {"300 K": 4e+19, "600 K": 1e+20, "900 K": 3e+20}, "seebeck_coefficient_at_that_power_factor_microvolt_per_K": {"300 K": 129, "600 K": 135, "900 K": 130}, "gap_of_these_bands_eV": 0.89}, "ground_state": {"method": "r²SCAN", "program": "dft", "energy_above_hull_meV_per_atom": 35, "magnetic_order": "none"}, "notes_on_the_results": {"notes": ["The bands are r²SCAN's, corrected by a fit to HSE06's own levels at 38 k-points. Near the edges the fit misses a point that is left out of it by about 2 meV, on average.", "The bands have a gap of 0.89 eV, against a gap of 0.36 eV in r²SCAN with spin–orbit coupling. HSE06 was made self-consistent on a thin k-mesh, which can widen a narrow gap by about 0.05 eV.", "Within 0.3 eV of their top, the valence bands have maxima at Γ (one valley).", "The sums count the calculated bands' states within 1.2 eV of the band edges, with BoltzTraP2's limit on the Fermi function's argument (fd._FD_XMAX) set to 60. For the second set, our script finds the mean squared velocity at each energy in bins of 0.005 meV, on up to eight randomly shifted k-meshes.", "BoltzTraP2 interpolated the bands from 1,036 k-points that symmetry leaves distinct, and misses further points near the edges by about 1 meV. The crystal's lattice planes lie up to 12.0 Å apart, so each k-point near a band edge was put on a line of 16 across the zone, at right angles to those planes. As a check, the sums were repeated with lines of half as many, and with a Fourier series that is smoother from one line to the next, each time with other random shifts. That changes the given tables of Seebeck coefficients and conductivities by 5% or less, with a coefficient's size taken as at least 86 μV/K and at most 500.", "The undoped crystal's own electrons and holes change the coefficient by 10 μV/K or more up to 10¹⁸ per cm³ at 900 K, and the second set's often at heavier doping and lower temperature too. Those values hang on the gap, and on giving electrons and holes the same relaxation time.", "The undoped values hang on the gap, and the coefficient above all on the assumption that electrons and holes have the same relaxation time. At 600 and 900 K the two sets disagree even in its sign, so the bands alone don't settle it. At 600 K they hold only for a perfect crystal, since a real one's defects can outnumber so few carriers. At 300 K so few carriers cross the gap that they aren't given."]}, "run_times": {"this_property": ["r²SCAN+SOC single point with band energies, 14 runs (12 atoms, 80 k-points): from 12 s (bands at 8 k-points) to 59 s (bands at 103 k-points) on 16 vCPUs, summing to 8.0 min.", "Gaussian-process model of a hybrid's correction to the bands, 3 runs: 2 to 3 s each on 4 vCPUs, summing to 7 s.", "HSE06+SOC single point with band energies, 2 runs (12 atoms, 18 k-points, light settings): 1.8 min (bands at 12 k-points) and 5.0 min (bands at 18 k-points) on 16 vCPUs.", "BoltzTraP2, band interpolation and Boltzmann transport, 3 runs (12 atoms, 8 bands): from 24 s (745 irreducible k-points) to 32 s (1,036 irreducible k-points) on 4 vCPUs (AMD EPYC), summing to 86 s.", "BoltzTraP2, band interpolation and search for valleys (12 atoms, 8 bands, 531 irreducible k-points): 12 s on 4 vCPUs (AMD EPYC).", "Together these used 4.1 vCPU-hours."]}}